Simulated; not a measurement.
{"formula": "BaYCuSe3", "space_group": "Cmcm", "property": "quasiparticle band gap", "method": {"name": "G₀W₀ from r²SCAN with the DFT code's correction for the incomplete basis, without phonons or spin–orbit coupling, but for the values that name the coupling", "program": "The DFT code, with the basis correction from", "known_error": "In our tests on 40 compounds of Cu, G₀W₀ from r²SCAN with the basis correction and the self-energy's diagonal alone missed 26 measured band gaps by 0.3 eV on average (by 14% in the median) and by 0.8 at worst, and was too wide in 6 and too narrow in 20. It lay from 0.19 eV below to 0.78 eV above the 14 measured optical gaps, which excitons can lower, and differed from them by 7% in the median. Spin–orbit coupling was included in those tests."}, "notes": ["For the gap with spin–orbit coupling, each band edge is moved as the coupling moves it in r²SCAN.", "Excitons absorb light below this gap: by some tens of meV in a covalent semiconductor, by up to several tenths of an eV in an oxide, and by 1 to 4 eV where molecular ions or separate groups, such as NO₂⁻ or VO₄³⁻, hold them.", "Coordinates of k are in the reciprocal axes of the conventional cell."], "values": {"band_gap_eV": 2.13, "gap_type": "indirect", "valence_top_at": "Γ", "conduction_bottom_at": "zone-boundary point k = (0, 1, 0)", "least_direct_gap_eV": 2.4, "least_direct_gap_at": "zone-boundary point k = (0, 1, 0)", "numerical_error_eV": 0.25, "quasiparticle_weight_at_valence_top": 0.74, "quasiparticle_weight_at_conduction_bottom": 0.79, "gap_between_the_same_states_in_r²SCAN_eV": 1.22, "gap_between_the_same_states_with_bare_exchange_eV": 8.8, "band_gap_with_spin_orbit_eV": 2.08, "least_direct_gap_with_spin_orbit_eV": 2.36}, "structure": {"cell": {"a": 4.148, "b": 13.908, "c": 10.591}, "sites": [["Ba", "4c", 0, 0.2538, 0.25], ["Y", "4a", 0, 0, 0], ["Cu", "4c", 0, 0.533, 0.25], ["Se", "4c", 0, 0.9321, 0.25], ["Se", "8f", 0, 0.3648, 0.5616]], "relaxed_in": "r²SCAN+rVV10", "starting_structure": "a calculated one from the Materials Project"}, "ground_state": {"method": "r²SCAN+rVV10", "program": "dft", "energy_above_hull_meV_per_atom": 0, "band_gap_eV": 1.19, "magnetic_order": "none"}, "notes_on_the_results": {"notes": ["G₀W₀ starts from r²SCAN without rVV10, whose gap on this structure is 1.22 eV.", "On 48 k-points, with the screening and the empty bands cut off at 100 eV, G₀W₀'s gap is an unconverged 1.70 eV between the final edge states. Extrapolating the mesh, from 24 and 48 points, changes that by +0.01 eV. The DFT code's own correction for the incomplete basis, taken from two further runs on that finer mesh, one without it and one with it and with the program's own choice of bands and screening cutoff, changes it by +0.42 eV. The numerical error is about ±0.25 eV, mostly from the basis. The basis's share of that error isn't measured for this crystal, but is taken as 40% of the correction, and at least 0.25 eV.", "The compact d levels of Cu converge very slowly with the basis in GW, so where they form a band edge, the gap rests on the DFT code's correction for that basis, and may be off by a few tenths of an eV.", "As is usual, this G₀W₀ takes only the self-energy's diagonal, and linearises the quasiparticle equation. The weights Z are from the runs without the basis correction.", "The DFT code gives the quasiparticle levels and their correction for the basis, and our own scripts extrapolate them in k-points and interpolate them onto a denser mesh of k-points."]}, "run_times": {"this_property": ["G₀W₀@r²SCAN quasiparticle energies with their ground state (12 atoms, 24 k-points, 782 bands, 100 eV screening cutoff): 37 s on 16 vCPUs (Intel Xeon).", "G₀W₀@r²SCAN quasiparticle energies with their ground state (12 atoms, 48 k-points, 782 bands, 100 eV screening cutoff): 18 s on 60 vCPUs (AMD EPYC).", "r²SCAN+rVV10 single point with band energies (12 atoms, 48 k-points, bands at 10 k-points): 19 s on 4 vCPUs (Intel Xeon).", "G₀W₀@r²SCAN quasiparticle energies without the basis correction, with their ground state (12 atoms, 48 k-points, 782 bands, 100 eV screening cutoff): 10 min on 4 vCPUs (Intel Xeon).", "G₀W₀@r²SCAN quasiparticle energies with the basis correction, with their ground state (12 atoms, 48 k-points, 484 bands, 100 eV screening cutoff): 6.8 min on 4 vCPUs (Intel Xeon).", "r²SCAN single point, 2 runs (12 atoms): 16 s (144 k-points) and 19 s (48 k-points) on 4 vCPUs (AMD EPYC).", "r²SCAN single point with band energies, 2 runs (12 atoms, 48 k-points): 17 s (bands at 8 k-points) and 29 s (bands at 52 k-points) on 4 vCPUs (AMD EPYC).", "r²SCAN+SOC single point with band energies (12 atoms, 48 k-points, with a search for the band edges over many further k-points): 23 s on 16 vCPUs (Intel Xeon).", "Together these used 1.8 vCPU-hours."]}}